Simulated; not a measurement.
{"formula": "K3Mn2O8", "space_group": "R-3m", "property": "relaxed structure and formation energy", "method": {"name": "r²SCAN", "program": "dft", "known_error": "On oxides and halides in our tests, it missed measured formation enthalpies by 0.07 eV per atom and volumes by 1% on average. Its competing phases and elements may have used any of our builds. Put on one zero, their energies agreed within 0.13 meV per atom in nine of ten, but about one magnetic run in fifty ended in another state."}, "notes": ["A learned potential took the relaxation's first steps, and DFT finished it. No distortion of lower symmetry was looked for, except any that an order of spins or orbitals brings, so the crystal may be unstable against one.", "The hull is built from a list of measured and predicted phases of these elements, in the same method. Most of those were relaxed by a learned potential and then loosely by DFT, which in a few left the potential's cell as it was.", "In our tests the cohesive energies of 22 transition metals missed by 0.4 eV per atom on average, and a compound carries its elements' errors in proportion.", "The states at the Fermi level are averaged over about 0.1 eV.", "A label such as K1 counts that element's sites, in the structure's order.", "The formation energy is relative to bcc K, antiferromagnetic δ-Mn (lower in r²SCAN than its usual form) and O₂ molecules.", "Our list of phases has no other structure of this formula, so none was compared.", "Without a U, r²SCAN can turn an insulating oxide or halide with moments into a metal.", "r²SCAN can give a metal moments that are too large, or that the real one lacks, and can choose the wrong order."], "caution": "Some of these results are doubtful; see the notes after them.", "structure": {"cell": {"a": 5.716, "c": 21.188}, "sites": [["K", "3a", 0, 0, 0], ["K", "6c", 0, 0, 0.2036], ["Mn", "6c", 0, 0, 0.4076], ["O", "6c", 0, 0, 0.3317], ["O", "18h", 0.1537, 0.8463, 0.5664]], "relaxed_in": "r²SCAN", "before_relaxation": {"source": "a calculated one from the Materials Project", "space_group": "R-3m", "cell": {"a": 5.708, "c": 21.182}, "sites": [["K", "3a", 0, 0, 0], ["K", "6c", 0, 0, 0.2036], ["Mn", "6c", 0, 0, 0.4077], ["O", "6c", 0, 0, 0.3313], ["O", "18h", 0.1546, 0.8454, 0.5662]]}}, "values": {"formation_energy_eV_per_atom": -1.727, "energy_above_hull_meV_per_atom": 0, "cohesive_energy_eV_per_atom": 4.17, "band_gap_eV": 0.0, "states_at_fermi_level_per_eV_per_atom": 0.49, "unenhanced_sommerfeld_coefficient_mJ_per_K2_per_mol_of_atoms": 1.16, "density_g_per_cm3": 2.95, "volume_Å3_per_atom": 15.37, "magnetic_order": "ferromagnetic", "kind_of_order_is_decided_in_this_method": false, "net_moment_μB_per_formula_unit": 1.0, "dimensions_of_bonding": 3, "is_polar": false, "nearest_neighbours_Å": {"Mn–O": 1.61, "K–O": 2.71}, "neighbours": {"K1": "12 O (6 at 2.77 and 6 at 3.30 Å)", "K2": "10 O (1 at 2.71, 3 at 2.82 and 6 at 2.93 Å)", "Mn": "4 O (1 at 1.61 and 3 at 1.62 Å) [MnO₄ tetrahedron]", "O1": "1 Mn at 1.61 Å and 4 K (1 at 2.71 and 3 at 3.30 Å)", "O2": "1 Mn at 1.62 Å and 4 K (1 at 2.77, 1 at 2.82 and 2 at 2.93 Å)"}, "shortest_distances_of_other_pairs_Å": {"K–Mn": 3.5, "K–K": 3.65, "Mn–Mn": 3.91}, "lowest_mixture_of_other_formulas": [{"formula": "K2MnO4", "space_group": "Pnma", "share_of_atoms": 0.79, "formation_energy_eV_per_atom": -1.824, "structure_is_from": "the Materials Project"}, {"formula": "KMn8O16", "space_group": "P-1", "share_of_atoms": 0.128, "formation_energy_eV_per_atom": -2.074, "structure_is_from": "the Materials Project"}, {"formula": "O2", "space_group": "C2/m", "share_of_atoms": 0.082, "formation_energy_eV_per_atom": -0.028, "structure_is_from": "the Materials Project"}], "energy_above_that_mixture_meV_per_atom": -18}, "notes_on_the_results": {"notes": ["The magnetic order is undecided, since the lowest states are too close to rank with confidence."]}, "run_times": {"relaxation_and_ground_state": ["r²SCAN single point, 13 runs (13 atoms): from 9 s (196 k-points, light settings) to 40 s (108 k-points, spin-polarised, light settings) on 4 vCPUs (AMD EPYC), summing to 4.3 min.", "r²SCAN single point, 18 runs (spin-polarised): from 9 s (26 atoms, 98 k-points, light settings) to 68 s (26 atoms, 252 k-points) on 16 vCPUs (AMD EPYC), summing to 5.3 min.", "r²SCAN relaxation, 3 runs (13 atoms, spin-polarised): from 15 s (196 k-points, 6 steps) to 34 s (486 k-points, 2 steps) on 16 vCPUs (AMD EPYC), summing to 79 s.", "r²SCAN single point with band energies, 2 runs (13 atoms, 486 k-points, spin-polarised): 32 s (bands at 43 k-points) and 48 s (bands at 300 k-points) on 16 vCPUs (AMD EPYC).", "Together these used 2.4 vCPU-hours."]}}